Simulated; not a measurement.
{"formula": "MnB2I8", "space_group": "C2/m", "property": "band gap", "method": {"name": "HSE06, without phonons or spin–orbit coupling, but for the values that name the coupling", "program": "dft", "known_error": "We have no test on such magnets, and in our tests on 44 magnetic insulators of 3d metals HSE06 missed the measured gap by 0.7 eV on average."}, "notes": ["Whether the gap is direct is judged in the zone of the magnetic cell, which is twice as large as the crystal's primitive cell and folds its bands.", "Excitations within a partly filled d shell can absorb light far below this gap.", "That is with the moments along c, and is only an estimate, since a magnet's band edges may be other states in the two methods.", "The remaining notes are on the crystal's structure and ground state.", "r²SCAN+U+rVV10 can choose the wrong magnetic order, or give one to a crystal that really has none."], "values": {"band_gap_eV": 3.12, "gap_type": "indirect", "least_direct_gap_eV": 3.16, "band_gap_with_spin_orbit_eV": 3.08, "sizes_of_the_largest_moments_within_atomic_spheres_μB": {"Mn": 4.58}}, "structure": {"cell": {"a": 12.339, "b": 10.089, "c": 6.463, "beta": 96.71}, "sites": [["Mn", "2a", 0, 0, 0], ["B", "4i", 0.2018, 0, 0.6567], ["I", "4i", 0.1987, 0, 0.3072], ["I", "4i", 0.3766, 0, 0.7871], ["I", "8j", 0.1137, 0.1815, 0.7635]], "relaxed_in": "r²SCAN+U+rVV10 (U = 1.7 eV on Mn)", "starting_structure": "a guess, made by putting other elements into a known structure and scaling its cell"}, "ground_state": {"method": "r²SCAN+U+rVV10", "program": "dft", "energy_above_hull_meV_per_atom": 52, "band_gap_eV": 2.47, "band_gap_with_spin_orbit_eV": 2.43, "magnetic_order": "antiferromagnetic"}, "notes_on_the_results": {"notes": ["The gap with spin–orbit coupling is HSE06's, less the 0.04 eV that the coupling takes from the gap in r²SCAN+U+rVV10 on this structure."]}, "run_times": {"this_property": ["HSE06 single point with band energies (22 atoms, 12 k-points, bands at 6 k-points, spin-polarised): 39 s on 32 vCPUs (AMD EPYC)."]}}